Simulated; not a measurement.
{"formula": "C30H22Br8Cd2N4O12", "space_group": "P-1", "property": "spin–orbit splittings at the band edges", "method": {"name": "r²SCAN with spin–orbit coupling", "program": "dft", "known_error": "In our tests on 11 semiconductors with no atom heavier than tellurium, r²SCAN's split-off energies were typically 5% under the measured ones (in Carrier and Wei, arXiv:cond-mat/0403409), while its gaps are usually too narrow, and its spin splittings have had only one test against measurement (Sakano et al., arXiv:1205.3005)."}, "notes": ["The bands, and so the gap, were made self-consistent with spin–orbit coupling, with no atom moved.", "The crystal has an inversion, which with time reversal keeps every level twofold, so no band's spins are split.", "Coordinates of k are in the reciprocal axes of the conventional cell.", "The remaining notes are on the crystal's structure and ground state.", "The gap in r²SCAN+rVV10 is typically 20 to 30% too narrow, by our tests."], "caution": "The crystal's structure or ground state is in some doubt; see the notes after the results.", "structure": {"cell": {"a": 9.302, "b": 8.705, "c": 13.464, "alpha": 71.21, "beta": 87.48, "gamma": 66.91}, "sites": [["N", "2i", 0.1212, 0.0473, 0.3037], ["N", "2i", 0.1155, 0.1235, 0.131], ["H", "2i", 0.0832, 0.8992, 0.7898], ["H", "2i", 0.125, 0.7246, 0.6491], ["H", "2i", 0.189, 0.4375, 0.0192], ["H", "2i", 0.1229, 0.442, 0.1287], ["H", "2i", 0.176, 0.4034, 0.8575], ["H", "2i", 0.2744, 0.6893, 0.4042], ["H", "2i", 0.3146, 0.5975, 0.5433], ["H", "2i", 0.3, 0.2096, 0.9215], ["H", "2i", 0.3565, 0.0169, 0.3368], ["H", "2i", 0.354, 0.1049, 0.121], ["H", "2i", 0.3892, 0.7523, 0.4702], ["Cd", "2i", 0.0143, 0.2094, 0.9617], ["C", "2i", 0.006, 0.537, 0.3905], ["C", "2i", -0.0079, 0.4275, 0.7276], ["C", "2i", 0.0346, 0.0943, 0.2127], ["C", "2i", 0.0634, 0.0208, 0.405], ["C", "2i", 0.0738, 0.8463, 0.5832], ["C", "2i", 0.1413, 0.8637, 0.488], ["C", "2i", 0.133, 0.3848, 0.5682], ["C", "2i", 0.1388, 0.4206, 0.4599], ["C", "2i", 0.2667, 0.0463, 0.2778], ["C", "2i", 0.2618, 0.0939, 0.1707], ["C", "2i", 0.2873, 0.718, 0.4757], ["C", "2i", 0.3112, 0.8769, 0.9582], ["C", "2i", 0.4097, 0.6815, 0.9795], ["C", "2i", 0.4487, 0.6119, 0.8977], ["C", "2i", 0.4635, 0.5679, 0.0823], ["O", "2i", 0.0218, 0.7124, 0.2178], ["O", "2i", 0.0093, 0.5396, 0.7601], ["O", "2i", 0.1621, 0.5055, 0.0677], ["O", "2i", 0.1638, 0.9197, 0.9664], ["O", "2i", 0.222, 0.3206, 0.928], ["O", "2i", 0.3785, 0.979, 0.9346], ["Br", "2i", 0.3259, 0.3179, 0.402], ["Br", "2i", 0.3143, 0.2359, 0.6633], ["Br", "2i", 0.3827, 0.7697, 0.7582], ["Br", "2i", 0.4152, 0.6659, 0.1913]], "relaxed_in": "r²SCAN+rVV10", "starting_structure": "a measured one from the Crystallography Open Database"}, "values": {"r²SCAN_gap_without_the_coupling_eV": 3.58, "r²SCAN_gap_with_the_coupling_eV": 3.57, "valence_top_at": "zone-boundary point k = (0.5, 0, −0.5)", "conduction_bottom_at": "Γ", "valence_spin_splitting_meV": 0, "valence_spin_splitting_coefficient_α_eV_Å": 0, "conduction_spin_splitting_meV": 0, "conduction_spin_splitting_coefficient_α_eV_Å": 0}, "ground_state": {"method": "r²SCAN+rVV10", "program": "dft", "energy_above_hull_meV_per_atom": 291, "magnetic_order": "none"}, "notes_on_the_results": {"notes": ["Without the coupling, neither edge is a threefold level that lies clear of the other bands, so no split-off energy is given.", "The remaining notes are on the crystal's structure and ground state.", "The crystal's relaxation moved far from the starting structure.", "Its cell's b ends 7% shorter than in the measured structure from which it began, which is beyond the usual error."]}, "run_times": {"this_property": ["r²SCAN single point, 2 runs (78 atoms): 11 s (12 k-points) and 40 s (60 k-points) on 16 vCPUs (AMD EPYC).", "r²SCAN single point with band energies, 2 runs (78 atoms, 12 k-points): 23 s (bands at 29 k-points) and 39 s (bands at 94 k-points) on 16 vCPUs (AMD EPYC).", "r²SCAN+SOC single point with band energies (78 atoms, 12 k-points, with a search for the band edges over many further k-points): 48 s on 16 vCPUs (AMD EPYC).", "Together these used 43 vCPU-minutes."]}}